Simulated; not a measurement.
{"formula": "Sc5Nb2C5", "space_group": "C2/m", "property": "magnetic ground state among collinear orders", "method": {"name": "r²SCAN", "program": "dft", "known_error": "On metals with no moment on V to Ni or in an f shell in our tests, it told rightly whether a magnet has a net moment or is an antiferromagnet in 4 of 7, gave moments to 7 of 18 that have no magnetic order, and made weak magnets' moments several times too large. Its competing phases and elements may have used any of our builds. Put on one zero, their energies agreed within 0.13 meV per atom in nine of ten, but about one magnetic run in fifty ended in another state."}, "notes": ["The moments are spins alone, and a site's is that within a sphere whose radius is about 0.4 of its atom's shortest bond.", "A label such as Sc1 counts that element's sites, in the structure's order."], "caution": "Some of these results are doubtful; see the notes after them.", "structure": {"cell": {"a": 10.689, "b": 3.285, "c": 9.709, "beta": 107.14}, "sites": [["Sc", "2a", 0, 0, 0], ["Sc", "4i", 0.1563, 0, 0.5589], ["Sc", "4i", 0.2365, 0, 0.8625], ["Nb", "4i", 0.4709, 0, 0.711], ["C", "2d", 0, 0.5, 0.5], ["C", "4i", 0.1646, 0, 0.3022], ["C", "4i", 0.3862, 0, 0.0817]], "relaxed_in": "r²SCAN", "starting_structure": "a calculated one from the Alexandria database"}, "values": {"magnetic_order": "antiferromagnetic", "kind_of_order_is_decided_in_this_method": true, "net_moment_μB_per_formula_unit": 0.0, "site_moments_μB": {"Sc1": [0.03, -0.03], "Sc2": [0.06, -0.06], "Sc3": [0.06, -0.06], "Nb": [0.05, -0.05]}, "list_of_orders": [{"order": "spins opposed in all of the Nb–Sc2 pairs at 3.05 Å, none of the Sc2–Sc2 pairs at 3.06 Å and all of the Sc3–Sc3 pairs at 3.08 Å", "energy_meV_per_magnetic_atom": -2.5}, {"order": "the ground state's order (spins opposed in all of the Nb–Sc2 pairs at 3.05 Å, all of the Sc2–Sc2 pairs at 3.06 Å and none of the Sc3–Sc3 pairs at 3.08 Å)", "energy_meV_per_magnetic_atom": -2.1}, {"order": "spins opposed in all of the Nb–Sc2 pairs at 3.05 Å, none of the Sc2–Sc2 pairs at 3.06 Å and none of the Sc3–Sc3 pairs at 3.08 Å", "energy_meV_per_magnetic_atom": -1.7}, {"order": "parallel spins", "energy_meV_per_magnetic_atom": 0}]}, "ground_state": {"method": "r²SCAN", "program": "dft", "energy_above_hull_meV_per_atom": 119}, "notes_on_the_results": {"notes": ["By their coarse meshes of k-points, the list's energies can be several meV off.", "Spins are parallel out to 2.82 Å, and opposed in all of the Nb–Sc2 pairs at 3.05 Å and in all of the Sc2–Sc2 pairs at 3.06 Å. Each spin is spread over several atoms or lies between them. The spin density's absolute value adds up to 1.12 μB per formula unit, and the moments within atomic spheres, without their signs, to 0.37. The state that counts as parallel spins has a net moment of 0.64 μB per formula unit. DFT often gives a metal weak moments that the real one lacks, so this one's may not be real.", "This is the lowest state found from 18 collinear starts. The list's distances and energies, per magnetic atom, are from rougher runs with fewer k-points, on the structure relaxed from parallel spins. With the two compared states relaxed and with the full k-points, this state lies 3.1 meV per magnetic atom below parallel spins. Most of the moment lies outside the spheres of the atoms that count as magnetic, so these energies aren't couplings between those atoms' spins. The list leaves out the starts that lost their opposed spins, or that were compared only on other k-points, and some higher states. With the full k-points, the start that is lowest in the list ends 0.1 meV per magnetic atom above this order, before either is relaxed. The atoms that count as magnetic here are 4/5 of the Sc and all of the Nb.", "Another opposed order of its spins, which wasn't relaxed, may lie as low, and would have somewhat different moments and bands."]}}